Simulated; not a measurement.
{"material": "amorphous Sn₅₉Al₂₅Ga₁₆ oxide", "family": "amorphous oxide semiconductors", "design": {"base": "Sn", "second": "Ga", "second_percent": 16, "third": "Al", "third_percent": 25, "fourth": null, "fourth_percent": 0}, "nominal_atomic_percent": {"Al": 8.94, "Ga": 5.72, "O": 64.22, "Sn": 21.11}, "method": "The learned potential PET-MAD-S 1.6 cooled 6 melts of about 100 atoms (starting temperature 3200 to 4000 K) at 71 to 87 K/ps, with its pressure corrected to DFT's, to 45% of their starting temperature, and then to 300 K in a few ps. r²SCAN+rVV10 then relaxed each glass's atoms and volume at 0 K. Springs kept the hot anions from pairing. So fast a quench leaves more disorder than a real glass has, and the composition may really crystallise or unmix. VASP then calculated the cells in r²SCAN+rVV10 at one k-point, without spin. A cell counts as relaxed if no force is over 0.15 eV/Å. A learned potential proposes how the ions follow a strain or a field, and directions in which it slides are pinned. That can leave one cell's modulus a fifth too high. The moduli are Voigt's averages, an upper bound. Neighbours are counted within 1.32 times the cation's usual distance to its three nearest anions, and their means are over the cations. The mean bond length averages each kind of bond's median. The formation energy is from the elements' crystals and molecules, whose runs had their own cutoff and k-meshes, with no correction. The electrons' responses are plain r²SCAN's. ε∞ is from our DFT code, by perturbation theory on a 3×3×3 mesh, with the cells as VASP had relaxed them. The ions' part of κ is VASP's, with Born charges from a finite field at one k-point. The spectrum is VASP's, of independent electrons on a 3×3×3 mesh, with the empty bands raised by HSE06's shift. Tauc's line is fitted where α is 30,000 to 200,000 per cm, and no gap is given where it ends well below the cells' lowest transitions. The index is at 633 nm, from our DFT code's ε∞, with that spectrum's dispersion.", "check_against_measurements": {"summary": "Against measurements on dense films and bulk glasses of oxides and oxynitrides, this method's mean error, and its root-mean-square error in a change, were: density 1% low and 5% (45 cases); Young's modulus 18% low and 21% (29 cases); index 1% high and 3% (34 cases); dielectric constant κ 3% low and 37% (76 cases); Tauc gap 13% low and 23% (31 cases, and 1 with no value). Over amorphous materials of all sorts, they were 1% high and 2% for 50 bond lengths, and 1% high and 13% for 53 coordination numbers. No formation energy or thermal conductivity was compared. Those cases had ε∞ from VASP's finite field at one k-point, so the index and κ with our DFT code's ε∞ haven't been compared with measurements.", "properties": {"density": {"bar": "met", "least_change_taken_as_resolved": "12%"}, "Young's modulus": {"bar": "missed, with an error in a change of 21% (23% among films), against a bar of 11% and 64% for predicting no change", "least_change_taken_as_resolved": "26%"}, "refractive index": {"bar": "missed, with an error in a change of 4.1% among films, against a bar of 3.5% and 19% for predicting no change", "least_change_taken_as_resolved": "7%"}, "dielectric constant κ": {"bar": "missed, with an error in a change of 37% (45% among films), against a bar of 15% and 90% for predicting no change", "least_change_taken_as_resolved": "57%"}, "mean bond length": {"bar": "missed, with an error in a change of 2.7% among films, against a bar of 2% and 22% for predicting no change", "least_change_taken_as_resolved": "4%"}, "mean coordination number": {"bar": "missed, with an error in a change of 13% (15% among films), against a bar of 10% and 69% for predicting no change", "least_change_taken_as_resolved": "17%"}}}, "density_g_per_cm3": {"mean": 5.814, "standard_error": 0.065, "cells": 6}, "youngs_modulus_gpa": {"mean": 135.672, "standard_error": 6.843, "cells": 6}, "refractive_index": {"mean": 2.013, "standard_error": 0.015, "cells": 4}, "static_dielectric_constant": {"mean": 13.455, "standard_error": 0.519, "cells": 4}, "mean_coordination": {"mean": 5.402, "standard_error": 0.027, "cells": 6}, "mean_bond_length_angstrom": {"mean": 1.989, "standard_error": 0.002, "cells": 6}, "formation_energy_ev_per_atom": {"mean": -2.102, "standard_error": 0.011, "cells": 6}, "reuss_lower_bound_on_youngs_modulus_gpa": 127.103, "neighbours": {"Al": {"O": {"number": 4.796, "median_distance_angstrom": 1.824}}, "Ga": {"O": {"number": 4.765, "median_distance_angstrom": 1.904}}, "O": {"Al": {"number": 0.674, "median_distance_angstrom": 1.824}, "Ga": {"number": 0.422, "median_distance_angstrom": 1.904}, "Sn": {"number": 1.914, "median_distance_angstrom": 2.066}}, "Sn": {"O": {"number": 5.833, "median_distance_angstrom": 2.066}}}, "notes_on_the_results": {"remarks": ["HSE06's highest filled and lowest empty levels at Γ, which may be a defect's, lie 3.00, 2.55, 2.58, 2.81 eV apart in the cells. It puts the six levels on each side of the gap 1.15 eV further apart, on average, than r²SCAN does.", "No Tauc gap is given, since the fitted line ends below the cells' lowest transitions.", "The cells' own indices are 1.983, 1.999, 2.016, 2.054, and those cells' mean density is 5.786 g/cm³."]}, "run_times": ["melt and quench on the learned potential PET-MAD-S 1.6, 6 runs (98 to 103 atoms): 4,586 to 11,640 s each on 4 vCPUs (AMD EPYC, Intel Xeon).", "r²SCAN response to a field in our DFT code, 4 runs (98 to 103 atoms): 24 to 26 s each on one H100."]}